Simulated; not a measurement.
{"formula": "MoBr3", "space_group": "P6_3/mcm", "property": "effective masses", "method": {"name": "r²SCAN+U+rVV10 without spin–orbit coupling or phonons, as the bare bands' conductivity masses, averaged over each edge's carriers at 300 K", "program": "The DFT code and BoltzTraP2 26.3.1"}, "notes": ["A carrier's mass is the harmonic mean over directions.", "The distance to the next band is the least at one k-point, among the states within 0.1 eV of the edge.", "Spin–orbit coupling splits a degenerate valence top, and can make the holes' density-of-states mass lighter.", "The moments are held in their order, which a real crystal may have lost at 300 K. Another order, even of nearly the same energy, can halve or double a heavy mass.", "These masses can depend strongly on the U, and with the same U two codes differed by a quarter in one of our tests. Real carriers in such a crystal may hop as small polarons, which are left out.", "The remaining notes are on the crystal's structure and ground state.", "A real form can lie above another if it is made at high pressure or temperature. DFT can also misrank two forms, as r²SCAN puts rutile above anatase, and hcp Co above bcc.", "r²SCAN+U+rVV10 can choose the wrong magnetic order, or give one to a crystal that really has none."], "caution": "Some of these results are doubtful; see the notes after them.", "structure": {"cell": {"a": 6.557, "c": 6.422}, "sites": [["Mo", "2b", 0, 0, 0], ["Br", "6g", 0.3158, 0, 0.25]], "relaxed_in": "r²SCAN+U+rVV10 (U = 2.7 eV on Mo)", "starting_structure": "a calculated one from the Materials Project"}, "values": {"electron_mass_mₑ": 2.1, "electron_masses_by_direction_mₑ": {"in the ab plane": 4.1, "along c": 1.0}, "electron_density_of_states_mass_mₑ": 6.2, "effective_density_of_conduction_states_at_300_K_per_cm3": 3.9e+20, "conduction_bottom_at": "Γ", "distance_to_the_next_conduction_band_of_its_spin_eV": 0.0, "hole_mass_mₑ": 3.6, "hole_masses_by_direction_mₑ": {"in the ab plane": 4.5, "along c": 2.5}, "hole_density_of_states_mass_mₑ": 5.0, "effective_density_of_valence_states_at_300_K_per_cm3": 2.8e+20, "valence_top_at": "A", "distance_to_the_next_valence_band_of_its_spin_eV": 0.0}, "ground_state": {"method": "r²SCAN+U+rVV10", "program": "dft", "energy_above_hull_meV_per_atom": 31, "magnetic_order": "antiferromagnetic"}, "notes_on_the_results": {"notes": ["Two bands of one spin meet at the conduction bottom, to within 5 meV.", "Two bands of one spin meet at the valence top, to within 5 meV.", "HSE06 puts the conduction bottom at A, so the electrons' masses may differ from these.", "HSE06 puts the valence top at L, so the holes' masses may differ from these.", "The remaining notes are on the crystal's structure and ground state.", "The crystal's relaxation moved far from the starting structure.", "The crystal lies 31 meV per atom above another structure of this formula, one built by analogy with a form of CrBr₃, in space group R-3.", "A U works against bonds between atoms of Mo or W, and favours moments in their place. In this crystal, atoms of Mo or W have moments, and their polyhedra share edges or faces. Not all such neighbours really bond. But if these do, their moments, their couplings and the gap may be false, and a form with shorter bonds may be more stable.", "The gap in r²SCAN+U+rVV10 may be too narrow, but a U on Mo or W can also open a gap in a crystal that is really a metal."], "on_the_method": {"known_error": "We have no test on magnets or on bands as narrow as its holes', whose masses depend strongly on the functional and the U, and whose real carriers often hop as small polarons."}}, "run_times": {"this_property": ["r²SCAN+U+rVV10 single point with band energies, 5 runs (8 atoms, 6×6×6 k-mesh, spin-polarised): from 9 s (bands at 44 k-points) to 22 s (bands at 320 k-points) on 16 vCPUs (AMD EPYC), summing to 79 s.", "BoltzTraP2, band interpolation and Boltzmann transport (8 atoms, 12 bands, 539 irreducible k-points): 9 s on 4 vCPUs (AMD EPYC).", "Together these used 22 vCPU-minutes."]}}